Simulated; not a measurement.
{"formula": "Sr3BiO3Cl3", "space_group": "Pnma", "property": "relaxed structure and formation energy", "method": {"name": "r²SCAN", "program": "dft", "known_error": "On oxides and halides in our tests, it missed measured formation enthalpies by 0.07 eV per atom and volumes by 1% on average. Its competing phases and elements may have used any of our builds. Put on one zero, their energies agreed within 0.13 meV per atom in nine of ten, but about one magnetic run in fifty ended in another state."}, "notes": ["A learned potential took the relaxation's first steps, and DFT finished it. No distortion of lower symmetry was looked for, except any that an order of spins or orbitals brings, so the crystal may be unstable against one.", "The values with spin–orbit coupling rest on a further run, with no atom moved. All the others leave it out. In our tests on four compounds of Pb, formation energies lay 0.12 eV per atom below measured enthalpies on average without the coupling, and 0.03 below with it.", "The hull is built from a list of measured and predicted phases of these elements, in the same method. Most of those were relaxed by a learned potential and then loosely by DFT, which in a few left the potential's cell as it was.", "Without spin–orbit coupling, which lowers free atoms of Tl, Pb, Bi and Po, the cohesive energy is too high.", "A label such as Sr1 counts that element's sites, in the structure's order.", "Our list of phases has no other structure of this formula, so none was compared.", "With spin–orbit coupling a gap in r²SCAN is usually too narrow, so it needn't be nearer the real one than the gap without."], "caution": "Some of these results are doubtful; see the notes after them.", "structure": {"cell": {"a": 6.696, "b": 11.484, "c": 11.662}, "sites": [["Sr", "4c", 0.1533, 0.25, 0.0306], ["Sr", "8d", 0.1685, 0.0704, 0.3907], ["Bi", "4c", 0.0979, 0.25, 0.6302], ["O", "4c", 0.2927, 0.25, 0.4925], ["O", "8d", 0.0773, 0.624, 0.4501], ["Cl", "4c", 0.4154, 0.25, 0.2301], ["Cl", "8d", 0.0994, 0.5061, 0.1431]], "relaxed_in": "r²SCAN", "before_relaxation": {"source": "a calculated one from the Materials Project", "space_group": "Pnma", "cell": {"a": 6.761, "b": 11.578, "c": 11.943}, "sites": [["Sr", "4c", 0.1556, 0.25, 0.0326], ["Sr", "8d", 0.1667, 0.0706, 0.3899], ["Bi", "4c", 0.0995, 0.25, 0.6266], ["O", "4c", 0.2957, 0.25, 0.4897], ["O", "8d", 0.0788, 0.6228, 0.4517], ["Cl", "4c", 0.4142, 0.25, 0.2277], ["Cl", "8d", 0.0935, 0.5054, 0.1458]]}}, "values": {"formation_energy_eV_per_atom": -2.627, "energy_above_hull_meV_per_atom": 0, "cohesive_energy_eV_per_atom": 4.64, "band_gap_eV": 4.47, "gap_is_direct": false, "least_direct_gap_eV": 4.49, "density_g_per_cm3": 4.64, "volume_Å3_per_atom": 22.42, "magnetic_order": "none", "formation_energy_with_spin_orbit_eV_per_atom": -2.592, "band_gap_with_spin_orbit_eV": 4.31, "least_direct_gap_with_spin_orbit_eV": 4.32, "dimensions_of_bonding": 3, "is_polar": false, "nearest_neighbours_Å": {"Bi–O": 2.07, "Sr–O": 2.42, "Sr–Cl": 2.91}, "neighbours": {"Sr1": "3 O (1 at 2.43 and 2 at 2.50 Å) and 4 Cl (1 at 2.91, 1 at 3.21 and 2 at 3.24 Å) [2 more Cl at 3.85 Å]", "Sr2": "3 O (1 at 2.42, 1 at 2.52 and 1 at 2.56 Å) and 5 Cl at 3.02 to 3.41 Å [1 more Cl at 3.93 Å]", "Bi": "3 O (1 at 2.07 and 2 at 2.09 Å) [BiO₃ trigonal pyramid]", "O1 and O2": "1 Bi at 2.07 to 2.09 Å and 3 Sr at 2.42 to 2.56 Å", "Cl1": "6 Sr at 2.91 to 3.24 Å", "Cl2": "4 Sr at 3.04 to 3.41 Å"}, "shortest_distances_of_other_pairs_Å": {"Sr–Bi": 3.5, "Sr–Sr": 3.77}, "lowest_mixture_of_other_formulas": [{"formula": "SrBiO2Cl", "space_group": "Cmcm", "share_of_atoms": 0.5, "formation_energy_eV_per_atom": -2.233, "structure_is_from": "the Materials Project"}, {"formula": "Sr4OCl6", "space_group": "P6_3mc", "share_of_atoms": 0.367, "formation_energy_eV_per_atom": -2.928, "structure_is_from": "the Materials Project"}, {"formula": "SrO", "space_group": "Fm-3m", "share_of_atoms": 0.133, "formation_energy_eV_per_atom": -2.976, "structure_is_from": "the Materials Project"}], "energy_above_that_mixture_meV_per_atom": -40}, "notes_on_the_results": {"notes": ["Through its 3 O and 4 Cl, Sr1 shares faces with 4 Sr, edges with 4 Sr and 1 Bi, and corners with 2 Sr and 1 Bi. Through its 3 O and 5 Cl, Sr2 shares faces with 3 Sr, edges with 6 Sr and 1 Bi, and corners with 4 Sr and 1 Bi. Through its 3 O, Bi shares edges with 3 Sr, and corners with 3 Sr.", "The formation energy is relative to fcc Sr (ferromagnetic in r²SCAN, unlike the real metal; the moments lower that metal by about 8 meV per Sr atom), rhombohedral Bi, O₂ molecules and Cl₂ molecules.", "The relaxed crystal is itself among the listed phases, one from the Materials Project, and the Materials Project or the COD lists a sample in its space group.", "No moments survive from a start with parallel spins.", "The band gap is indirect, from Γ to the zone-boundary point k = (0, 0.5, 0.5). The least direct gap lies at Γ. Here k is in the reciprocal axes of the conventional cell.", "Its band edges weren't searched for again with spin–orbit coupling, so its gap with that may be too wide.", "Without spin–orbit coupling, a wide gap in r²SCAN of an oxide of Bi is typically within about 10% of the measured edge of absorption."]}, "run_times": {"relaxation_and_ground_state": ["The learned potential PET-MAD, first guess at the structure, which DFT may not use (40 atoms): 13 s on 4 vCPUs (AMD EPYC).", "r²SCAN single point, 2 runs (40 atoms): 19 s (12 k-points, spin-polarised) and 22 s (54 k-points) on 16 vCPUs (AMD EPYC).", "r²SCAN single point (40 atoms, 12 k-points): 25 s on 4 vCPUs (AMD EPYC).", "r²SCAN relaxation (40 atoms, 12 k-points, 5 steps): 17 s on 16 vCPUs (AMD EPYC).", "r²SCAN single point with band energies, 3 runs (40 atoms, 12 k-points): from 17 s (bands at 6 k-points) to 40 s (bands at 46 k-points) on 16 vCPUs (AMD EPYC), summing to 83 s.", "r²SCAN+SOC single point with band energies (40 atoms, 12 k-points, bands at 11 k-points): 58 s on 16 vCPUs (AMD EPYC).", "Together these used 56 vCPU-minutes."]}}